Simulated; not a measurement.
{"formula": "ZrVTe4", "space_group": "C2/m", "property": "magnetic ground state among collinear orders", "method": {"name": "r²SCAN+rVV10", "program": "dft", "known_error": "On metals of V to Ni other than oxides and halides in our tests, it told rightly whether a magnet has a net moment or is an antiferromagnet in 82 of 96, made strong magnets' net moments 14% too large on average, and gave moments to 13 of 22 that have no magnetic order. Its competing phases and elements may have used any of our builds. Put on one zero, their energies agreed within 0.13 meV per atom in nine of ten, but about one magnetic run in fifty ended in another state."}, "notes": ["The moments are spins alone, and a site's is that within a sphere whose radius is about 0.4 of its atom's shortest bond.", "A label such as Te1 counts that element's sites, in the structure's order.", "The values with spin–orbit coupling rest on a further run, with no atom moved and the spins started along c. All the others leave it out.", "Plain r²SCAN's moments in the antiferromagnetic metals that we tested were about right where the measured ones are large, but 1 to 2 μB too high where those are about 2 μB or less. Plain r²SCAN also gives moments, small or large, to many metals that have no magnetic order."], "caution": "Some of these results are doubtful; see the notes after them.", "structure": {"cell": {"a": 14.962, "b": 3.826, "c": 6.663, "beta": 116.46}, "sites": [["Zr", "2a", 0, 0, 0], ["V", "2d", 0, 0.5, 0.5], ["Te", "4i", 0.1275, 0, 0.7806], ["Te", "4i", 0.3672, 0, 0.691]], "relaxed_in": "r²SCAN+rVV10", "starting_structure": "a calculated one from the Alexandria database"}, "values": {"magnetic_order": "antiferromagnetic", "kind_of_order_is_decided_in_this_method": false, "net_moment_μB_per_formula_unit": 0.0, "site_moments_μB": {"Zr": [0.03, -0.03], "V": [1.75, -1.75], "Te1": [0.11, -0.11], "Te2": [0.05, -0.05]}, "with_spin_orbit": {"sizes_of_spin_moments_μB": {"V": 1.76}}, "without_it_on_the_same_k_points": {"sizes_of_spin_moments_μB": {"V": 1.75}}, "list_of_orders": [{"order": "parallel spins", "energy_meV_per_magnetic_atom": 0}, {"order": "the ground state's order (spins opposed in none of the V–V pairs at 3.83 Å, none at 6.67 Å and half at 7.71 Å)", "energy_meV_per_magnetic_atom": 1.1}, {"order": "spins opposed in none of the V–V pairs at 3.83 Å, none at 6.67 Å and all at 7.71 Å", "energy_meV_per_magnetic_atom": 2.8}, {"order": "spins opposed in all of the V–V pairs at 3.83 Å, none at 6.67 Å and half at 7.71 Å", "energy_meV_per_magnetic_atom": 53}]}, "ground_state": {"method": "r²SCAN+rVV10", "program": "dft", "energy_above_hull_meV_per_atom": 80}, "notes_on_the_results": {"notes": ["By their coarse meshes of k-points, the list's energies can be several meV off.", "The magnetic order is undecided, since the lowest states are too close to rank with confidence. One of them has a net moment of 1.5 μB per formula unit, and the values are for another. Spins are parallel out to 7.68 Å, and opposed in half of the V–V pairs at 7.72 Å and in half at 9.43 Å. The spins form (100) layers 6.7 Å apart, two up and two down.", "This is the lowest state found from eight collinear starts. The list's distances and energies, per V, are from rougher runs with fewer k-points, on the structure relaxed from parallel spins. With the two compared states relaxed and with the full k-points, this state lies 0.5 meV per V below parallel spins. The list leaves out further states, from +60 up."]}}